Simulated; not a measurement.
{"formula": "TlCaMoCl6", "space_group": "P-31c", "property": "refractive index and optical absorption", "method": {"name": "r²SCAN+U+rVV10 by independent particles, moved to HSE06's gap, without excitons, local fields, phonons or spin–orbit coupling", "program": "dft", "known_error": "We have no test on magnets, and in our tests on 54 other crystals with direct gaps over 1.2 eV, it missed the refractive index measured below the gap by 3% on average."}, "notes": ["In a magnet one shift for all transitions is crude, and those within an ion's own shell, which colour many such crystals, are missing. With Tl, spin–orbit coupling could lower the edge by anything from almost nothing to about 1.2 eV, and no value from this spectrum is corrected for that. If p, d or f levels of Tl form a band edge, spin–orbit coupling mixes them, which can brighten a weak or forbidden transition, though not one that parity forbids, and can shrink the spread between polarisations.", "Spin–orbit coupling, which is left out, may change the gap and this spectrum.", "The onsets share the error of HSE06's gap. In our one test on a magnet of a 4d or 5d metal HSE06's gap was about 2 eV wider than the measured one, and in 44 magnetic insulators of 3d metals it missed by 0.7 eV on average.", "Coordinates of k are in the reciprocal axes of the conventional cell.", "The remaining notes are on the crystal's structure and ground state.", "r²SCAN+U+rVV10 can choose the wrong magnetic order, or give one to a crystal that really has none."], "caution": "The crystal's structure or ground state is in some doubt; see the notes after the results.", "values": {"refractive_index_at_long_wavelengths": 1.86, "electronic_permittivity": 3.48, "refractive_index_at_589_nm": 1.92, "birefringence_at_long_wavelengths": 0.001, "birefringence_at_589_nm": 0.004, "abbe_number": 21, "onset_of_direct_absorption_at_1_per_μm_eV": 3.77, "onset_above_band_gap_eV": 0.09, "onset_of_direct_absorption_at_10_per_μm_eV": 3.94, "direct_absorption_at_589_nm_per_μm": 0, "efficiency_of_an_ideal_solar_cell_0.5_μm_thick_by_direct_absorption_percent": 0.3}, "structure": {"cell": {"a": 6.798, "c": 13.36}, "sites": [["Tl", "2b", 0, 0, 0], ["Ca", "2c", "1/3", "2/3", 0.25], ["Mo", "2d", "2/3", "1/3", 0.25], ["Cl", "12i", 0.0276, 0.3818, 0.6415]], "relaxed_in": "r²SCAN+U+rVV10 (U = 2.7 eV on Mo)", "starting_structure": "a calculated one from the Alexandria database"}, "ground_state": {"method": "r²SCAN+U+rVV10", "program": "dft", "energy_above_hull_meV_per_atom": 28, "magnetic_order": "antiferromagnetic"}, "notes_on_the_results": {"notes": ["Every transition is moved up by 0.06 eV, which makes the least direct gap 3.72 eV, as in HSE06. The band gap in HSE06 is 3.68 eV, and without phonons nothing is absorbed between the two.", "The transition across r²SCAN+U+rVV10's least direct gap, at a point near k = (0.33, 0.33, 0.11), is forbidden or nearly so: its Kane energy 2|p|²/m is under 0.01 eV. The first transition at that point whose mean Kane energy is 1 eV or more lies 1.83 eV higher.", "Some polarisation reaches 1 per μm at 3.75 eV, and at 3.86 eV all of them do, a spread of 0.11 eV. By axis, it is first reached at 3.75 eV across c and 3.86 eV along c.", "Up to 11 eV, the mean ε₂, smoothed by 0.1 eV, has peaks of 0.63 at 4.0 eV, 5.1 at 6.7 eV, 3.9 at 7.4 eV and 2.8 at 8.8 eV.", "The remaining notes are on the crystal's structure and ground state.", "The gap in r²SCAN+U+rVV10 may be too narrow, but a U on Mo or W can also open a gap in a crystal that is really a metal."]}, "run_times": {"this_property": ["HSE06 single point with band energies (18 atoms, 12 k-points, bands at 6 k-points, spin-polarised): 2.1 min on 16 vCPUs (Intel Xeon).", "PBEsol+U single point (18 atoms, 12 k-points, spin-polarised): 18 s on 4 vCPUs (Intel Xeon).", "HSE06 single point (18 atoms, 12 k-points, spin-polarised): 47 s on 16 vCPUs (Intel Xeon).", "r²SCAN+U+rVV10 single point with independent-particle optics (18 atoms, 75 k-points, 193 bands, k·p interpolation between the k-points, spin-polarised): 2.0 min on 16 vCPUs (Intel Xeon).", "r²SCAN+U+rVV10 single point with independent-particle optics (18 atoms, 75 k-points, 1 k-point for the optics, 66 empty bands, spin-polarised): 85 s on 16 vCPUs (Intel Xeon).", "Together these used 1.7 vCPU-hours."]}}